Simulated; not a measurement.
{"material": "amorphous Si₆₆Al₂₇P₇ oxide", "family": "silicate glasses and oxynitrides", "design": {"base": "Si", "second": "P", "second_percent": 7, "third": "Al", "third_percent": 27, "fourth": null, "fourth_percent": 0, "nitrogen": 0}, "nominal_atomic_percent": {"Al": 9.31, "O": 65.52, "P": 2.41, "Si": 22.76}, "method": "One cell of this glass, which learned potentials quenched from the melt and DFT then relaxed. One cell's values scatter about the glass's. Springs kept the hot anions from pairing. So fast a quench leaves more disorder than a real glass has, and the composition may really crystallise or unmix. VASP then calculated the cells in r²SCAN+rVV10 at one k-point, without spin. A cell counts as relaxed if no force is over 0.15 eV/Å. A learned potential proposes how the ions follow a strain or a field, and directions in which it slides are pinned. That can leave one cell's modulus a fifth too high. The moduli are Voigt's averages, an upper bound. Neighbours are counted within 1.32 times the cation's usual distance to its three nearest anions, and their means are over the cations. The mean bond length averages each kind of bond's median. The formation energy is from the elements' crystals and molecules, whose runs had their own cutoff and k-meshes, with no correction. The electrons' responses are plain r²SCAN's. The spectrum is of independent electrons on a finer mesh, with the empty bands raised by HSE06's shift. Tauc's line is fitted where α is 30,000 to 200,000 per cm, and no gap is given where it ends well below the cells' lowest transitions. The index is at 633 nm, from ε∞ in a finite field, with that spectrum's dispersion.", "check_against_measurements": {"summary": "Against measurements on dense films and bulk glasses of oxides and oxynitrides, this method's mean error, and its root-mean-square error in a change, were: density 1% low and 5% (45 cases); Young's modulus 18% low and 21% (29 cases); index 1% high and 3% (34 cases); dielectric constant κ 3% low and 37% (76 cases); Tauc gap 13% low and 23% (31 cases, and 1 with no value). Over amorphous materials of all sorts, they were 1% high and 2% for 50 bond lengths, and 1% high and 13% for 53 coordination numbers. No formation energy or thermal conductivity was compared.", "properties": {"density": {"bar": "met", "least_change_taken_as_resolved": "12%"}, "Young's modulus": {"bar": "missed, with an error in a change of 21% (23% among films), against a bar of 11% and 64% for predicting no change", "least_change_taken_as_resolved": "26%"}, "refractive index": {"bar": "missed, with an error in a change of 4.1% among films, against a bar of 3.5% and 19% for predicting no change", "least_change_taken_as_resolved": "7%"}, "dielectric constant κ": {"bar": "missed, with an error in a change of 37% (45% among films), against a bar of 15% and 90% for predicting no change", "least_change_taken_as_resolved": "57%"}, "Tauc gap": {"bar": "missed, with an error in a change of 23%, against a bar of 9% and 39% for predicting no change", "least_change_taken_as_resolved": "26%"}, "mean bond length": {"bar": "missed, with an error in a change of 2.7% among films, against a bar of 2% and 22% for predicting no change", "least_change_taken_as_resolved": "4%"}, "mean coordination number": {"bar": "missed, with an error in a change of 13% (15% among films), against a bar of 10% and 69% for predicting no change", "least_change_taken_as_resolved": "17%"}}}, "atoms_in_the_cell": {"Al": 9, "O": 67, "P": 3, "Si": 23}, "density_g_per_cm3": 2.196, "youngs_modulus_gpa": 67.212, "mean_coordination": 4.029, "mean_bond_length_angstrom": 1.648, "formation_energy_ev_per_atom": -2.938, "bulk_modulus_gpa": 40.41, "shear_modulus_gpa": 27.483, "failures": [], "structure_from_the_learned_potential": {"cubic_cell_side_angstrom": 11.569, "positions_angstrom": {"Al": [[5.469, 8.314, 5.307], [2.389, 11.283, 4.756], [5.119, 1.186, 5.737], [0.311, 9.113, 8.705], [3.994, 5.071, 8.956], [0.376, 0.714, 9.466], [4.656, 1.053, 3.101], [11.217, 0.297, 0.826], [6.883, 9.014, 10.308]], "O": [[9.584, 5.513, 8.298], [3.718, 0.959, 4.632], [4.297, 3.415, 8.923], [3.536, 8.55, 1.791], [0.85, 0.198, 4.112], [6.918, 7.301, 10.886], [1.93, 6.456, 0.889], [1.266, 7.694, 8.877], [5.281, 8.873, 3.71], [2.545, 5.605, 10.018], [3.148, 5.985, 7.74], [8.368, 9.478, 11.084], [0.339, 1.439, 11.157], [6.087, 1.737, 4.254], [8.165, 9.412, 3.194], [5.022, 0.864, 9.291], [9.588, 11.511, 4.086], [7.879, 2.694, 2.559], [6.996, 8.946, 5.924], [5.164, 5.797, 10.023], [4.663, 11.063, 2.377], [7.848, 5.572, 6.217], [6.826, 2.736, 9.311], [1.476, 2.083, 9.195], [0.646, 5.181, 8.206], [10.397, 10.261, 2.073], [8.897, 7.788, 7.283], [8.062, 0.159, 1.884], [9.071, 1.543, 6.872], [7.134, 6.135, 8.682], [10.62, 8.564, 0.17], [8.143, 2.294, 0.056], [1.132, 10.919, 0.789], [4.267, 2.419, 2.171], [7.341, 4.802, 10.844], [5.558, 2.222, 7.013], [10.196, 1.484, 1.618], [0.862, 8.416, 2.097], [6.534, 4.46, 4.075], [5.63, 10.127, 10.598], [11.358, 8.947, 7.052], [10.973, 11.451, 6.229], [4.205, 8.842, 6.443], [8.342, 3.119, 5.093], [2.994, 2.176, 11.425], [5.139, 11.158, 6.497], [8.715, 10.507, 7.271], [9.931, 7.657, 2.514], [1.168, 3.988, 11.362], [3.277, 11.133, 10.807], [3.623, 4.537, 0.653], [2.853, 9.904, 3.884], [1.053, 10.55, 9.619], [7.875, 6.773, 3.91], [9.803, 8.407, 4.947], [7.004, 8.957, 8.596], [10.747, 2.093, 4.82], [10.916, 6.411, 6.275], [10.256, 9.128, 9.437], [5.591, 2.943, 0.034], [2.057, 8.757, 11.271], [10.502, 3.807, 6.629], [5.608, 6.586, 5.335], [10.264, 11.006, 11.139], [3.962, 10.178, 8.501], [10.485, 0.393, 8.691], [2.634, 10.849, 6.499]], "P": [[9.849, 9.584, 10.827], [3.976, 10.249, 6.951], [6.645, 6.012, 10.163]], "Si": [[8.319, 6.202, 7.595], [10.993, 0.494, 4.727], [4.122, 2.983, 0.704], [10.869, 5.174, 7.345], [9.788, 0.154, 7.295], [10.389, 7.938, 6.348], [8.609, 1.683, 1.514], [1.912, 10.354, 11.088], [6.993, 3.133, 10.864], [8.851, 8.018, 3.679], [7.784, 9.206, 7.254], [8.969, 10.756, 2.817], [4.548, 10.992, 9.827], [10.902, 8.706, 1.777], [1.549, 2.498, 10.767], [4.11, 9.622, 2.933], [7.191, 2.979, 3.988], [2.278, 5.161, 0.03], [9.661, 2.663, 5.863], [6.911, 5.838, 4.861], [1.814, 6.249, 8.601], [2.153, 8.049, 1.169], [5.397, 2.289, 8.603]]}}, "structure_relaxed_by_dft": {"cubic_cell_side_angstrom": 11.579, "positions_angstrom": {"Al": [[5.478, 8.322, 5.316], [2.391, 11.292, 4.77], [5.124, 1.192, 5.738], [0.313, 9.124, 8.711], [3.991, 5.077, 8.957], [0.379, 0.711, 9.475], [4.661, 1.054, 3.108], [11.225, 0.294, 0.821], [6.891, 9.021, 10.333]], "O": [[9.601, 5.522, 8.312], [3.721, 0.958, 4.64], [4.293, 3.419, 8.937], [3.533, 8.564, 1.799], [0.856, 0.193, 4.113], [6.906, 7.308, 10.901], [1.939, 6.464, 0.882], [1.258, 7.7, 8.887], [5.287, 8.874, 3.715], [2.545, 5.607, 10.024], [3.151, 5.996, 7.745], [8.387, 9.477, 11.088], [0.341, 1.436, 11.169], [6.088, 1.74, 4.256], [8.168, 9.425, 3.2], [5.026, 0.871, 9.297], [9.598, 11.526, 4.084], [7.882, 2.689, 2.561], [6.998, 8.948, 5.942], [5.167, 5.805, 10.008], [4.66, 11.074, 2.386], [7.85, 5.577, 6.234], [6.83, 2.748, 9.312], [1.479, 2.076, 9.202], [0.65, 5.183, 8.213], [10.4, 10.269, 2.069], [8.906, 7.797, 7.286], [8.065, 0.159, 1.88], [9.089, 1.539, 6.882], [7.161, 6.149, 8.706], [10.633, 8.576, 0.167], [8.147, 2.305, 0.053], [1.132, 10.933, 0.789], [4.274, 2.417, 2.173], [7.326, 4.813, 10.858], [5.556, 2.227, 7.015], [10.202, 1.48, 1.613], [0.857, 8.421, 2.091], [6.547, 4.464, 4.086], [5.646, 10.15, 10.611], [11.363, 8.963, 7.06], [10.985, 11.458, 6.229], [4.22, 8.862, 6.447], [8.35, 3.109, 5.097], [2.994, 2.173, 11.439], [5.143, 11.178, 6.5], [8.727, 10.512, 7.271], [9.93, 7.666, 2.514], [1.169, 3.99, 11.368], [3.281, 11.141, 10.81], [3.629, 4.537, 0.64], [2.864, 9.91, 3.906], [1.053, 10.559, 9.628], [7.878, 6.785, 3.928], [9.813, 8.417, 4.949], [7.027, 8.966, 8.622], [10.762, 2.093, 4.831], [10.918, 6.417, 6.283], [10.273, 9.139, 9.447], [5.593, 2.935, 0.025], [2.059, 8.767, 11.28], [10.502, 3.815, 6.636], [5.608, 6.593, 5.349], [10.278, 11.01, 11.15], [3.983, 10.191, 8.505], [10.502, 0.377, 8.699], [2.643, 10.857, 6.512]], "P": [[9.863, 9.593, 10.833], [3.988, 10.265, 6.959], [6.642, 6.024, 10.17]], "Si": [[8.334, 6.209, 7.609], [11.007, 0.494, 4.729], [4.127, 2.981, 0.702], [10.883, 5.179, 7.354], [9.801, 0.146, 7.302], [10.401, 7.948, 6.352], [8.612, 1.686, 1.507], [1.914, 10.366, 11.097], [6.995, 3.143, 10.868], [8.854, 8.028, 3.685], [7.792, 9.212, 7.271], [8.974, 10.769, 2.816], [4.558, 11.009, 9.836], [10.905, 8.71, 1.776], [1.551, 2.497, 10.776], [4.115, 9.628, 2.942], [7.199, 2.98, 3.993], [2.281, 5.165, 0.024], [9.671, 2.664, 5.871], [6.915, 5.845, 4.877], [1.816, 6.257, 8.606], [2.154, 8.058, 1.167], [5.398, 2.297, 8.609]]}}, "run_times": ["melt and quench on the learned potential PET-MAD-S 1.6 (with VASP's single points, to correct its pressure), 6 runs (101 to 102 atoms): 5,761 to 7,866 s each on 4 vCPUs (AMD EPYC).", "r²SCAN+rVV10 relaxation in VASP, 6 runs (101 to 102 atoms): 271 to 660 s each on 16 vCPUs (AMD EPYC, Intel Xeon).", "r²SCAN response to a field in VASP, 4 runs (101 to 102 atoms): 638 to 1,121 s each on 16 vCPUs (AMD EPYC, Intel Xeon).", "r²SCAN response to a field in VASP (again, by damped steps, as the Born charges had missed their sum rule), 3 runs (101 to 102 atoms): 824 to 1,633 s each on 16 vCPUs (AMD EPYC, Intel Xeon).", "r²SCAN+rVV10 force constants in VASP, 4 runs (101 to 102 atoms): 275 to 870 s each on 16 vCPUs (AMD EPYC).", "r²SCAN+rVV10 elastic constants in VASP, 6 runs (101 to 102 atoms): 706 to 1,516 s each on 16 vCPUs (AMD EPYC, Intel Xeon).", "HSE06 levels in VASP, 4 runs (101 to 102 atoms): 134 to 171 s each on 16 vCPUs (AMD EPYC, Intel Xeon).", "r²SCAN optical spectrum in VASP, 4 runs (101 to 102 atoms): 334 to 751 s each on 16 vCPUs (AMD EPYC, Intel Xeon)."]}